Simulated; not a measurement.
{"formula": "AgCuCdGeSe4", "space_group": "I-4", "property": "band gap under pressure", "method": {"name": "r²SCAN+rVV10, from cells of slightly less and more volume with the shape and atoms relaxed, at 0 K", "program": "dft", "known_error": "In our tests of r²SCAN on nine mostly stiff crystals without moments, the gap's dE/d ln V was on average 1.0 eV from the measured one and its dE/dP 7 meV per GPa, though a soft crystal's error per GPa can be many times that."}, "notes": ["The remaining notes are on the crystal's structure and ground state.", "r²SCAN+rVV10 puts Cu's and Ag's filled d levels too high, so such a compound's gap is typically 0.6 to 1.1 eV too narrow, and can close."], "structure": {"cell": {"a": 5.861, "c": 11.313}, "sites": [["Ag", "2a", 0, 0, 0], ["Cu", "2b", 0, 0, 0.5], ["Cd", "2c", 0, 0.5, 0.25], ["Ge", "2d", 0, 0.5, 0.75], ["Se", "8g", 0.2133, 0.2544, 0.6222]], "relaxed_in": "r²SCAN+rVV10", "starting_structure": "a calculated one from the Open Quantum Materials Database"}, "values": {"gap_slope_with_pressure_meV_per_GPa": 43.2, "gap_slope_with_log_volume_eV": -2.66, "least_direct_gap_slope_with_log_volume_eV": -2.66, "hydrostatic_bulk_modulus_GPa": 61.7}, "ground_state": {"method": "r²SCAN+rVV10", "program": "dft", "energy_above_hull_meV_per_atom": 13, "band_gap_eV": 0.13, "magnetic_order": "none"}, "notes_on_the_results": {"notes": ["With 1% less and more volume (steps of 0.01 in ln V), and the shape and atoms relaxed, the pressure changes by +0.63 and −0.60 GPa, which is a bulk modulus of 61.7 GPa. Each 1% of volume changes a by 0.28% and c by 0.44%.", "The r²SCAN+rVV10 gap changes by +27 meV when squeezed and by −26 meV when stretched, so dE/d ln V is −2.66 eV and dE/dP is 43.2 meV per GPa.", "The gap stays direct, so the least direct gap has nearly the same slope."]}, "run_times": {"this_property": ["r²SCAN+rVV10 relaxation in a fixed cell, 7 runs (8 atoms, 200 k-points): from 12 s (1 step) to 55 s (3 steps) on 16 vCPUs (AMD EPYC), summing to 3.7 min.", "r²SCAN+rVV10 single point with band energies, 3 runs (8 atoms, 128 k-points, bands at 97 k-points): 20 to 24 s each on 16 vCPUs (AMD EPYC), summing to 66 s.", "Together these used 76 vCPU-minutes."]}}